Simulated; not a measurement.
{"material": "amorphous In₆₂Si₁₉Zn₁₉ oxide", "family": "amorphous oxide semiconductors", "design": {"base": "In", "second": "Zn", "second_percent": 19, "third": "Si", "third_percent": 19, "fourth": null, "fourth_percent": 0}, "nominal_atomic_percent": {"In": 24.8, "O": 60.0, "Si": 7.6, "Zn": 7.6}, "method": "One cell of this glass, which learned potentials quenched from the melt and DFT then relaxed. One cell's values scatter about the glass's. Springs kept the hot anions from pairing. So fast a quench leaves more disorder than a real glass has, and the composition may really crystallise or unmix. VASP then calculated the cells in r²SCAN+rVV10 at one k-point, without spin. A cell counts as relaxed if no force is over 0.15 eV/Å. A learned potential proposes how the ions follow a strain or a field, and directions in which it slides are pinned. That can leave one cell's modulus a fifth too high. The moduli are Voigt's averages, an upper bound. Neighbours are counted within 1.32 times the cation's usual distance to its three nearest anions, and their means are over the cations. The mean bond length averages each kind of bond's median. The formation energy is from the elements' crystals and molecules, whose runs had their own cutoff and k-meshes, with no correction. The electrons' responses are plain r²SCAN's. The spectrum is of independent electrons on a finer mesh, with the empty bands raised by HSE06's shift. Tauc's line is fitted where α is 30,000 to 200,000 per cm, and no gap is given where it ends well below the cells' lowest transitions. The index is at 633 nm, from ε∞ in a finite field, with that spectrum's dispersion.", "check_against_measurements": {"summary": "Against measurements on dense films and bulk glasses of oxides and oxynitrides, this method's mean error, and its root-mean-square error in a change, were: density 1% low and 5% (45 cases); Young's modulus 18% low and 21% (29 cases); index 1% high and 3% (34 cases); dielectric constant κ 3% low and 37% (76 cases); Tauc gap 13% low and 23% (31 cases, and 1 with no value). Over amorphous materials of all sorts, they were 1% high and 2% for 50 bond lengths, and 1% high and 13% for 53 coordination numbers. No formation energy or thermal conductivity was compared.", "properties": {"density": {"bar": "met", "least_change_taken_as_resolved": "12%"}, "Young's modulus": {"bar": "missed, with an error in a change of 21% (23% among films), against a bar of 11% and 64% for predicting no change", "least_change_taken_as_resolved": "26%"}, "refractive index": {"bar": "missed, with an error in a change of 4.1% among films, against a bar of 3.5% and 19% for predicting no change", "least_change_taken_as_resolved": "7%"}, "dielectric constant κ": {"bar": "missed, with an error in a change of 37% (45% among films), against a bar of 15% and 90% for predicting no change", "least_change_taken_as_resolved": "57%"}, "mean bond length": {"bar": "missed, with an error in a change of 2.7% among films, against a bar of 2% and 22% for predicting no change", "least_change_taken_as_resolved": "4%"}, "mean coordination number": {"bar": "missed, with an error in a change of 13% (15% among films), against a bar of 10% and 69% for predicting no change", "least_change_taken_as_resolved": "17%"}}}, "atoms_in_the_cell": {"In": 26, "O": 63, "Si": 8, "Zn": 8}, "density_g_per_cm3": 5.921, "youngs_modulus_gpa": 94.373, "mean_coordination": 5.167, "mean_bond_length_angstrom": 2.063, "formation_energy_ev_per_atom": -1.985, "bulk_modulus_gpa": 102.928, "shear_modulus_gpa": 35.026, "failures": [], "structure_from_the_learned_potential": {"cubic_cell_side_angstrom": 11.03, "positions_angstrom": {"In": [[5.648, 10.298, 2.343], [8.888, 1.443, 5.23], [0.409, 1.338, 1.015], [9.277, 3.96, 2.118], [10.506, 7.012, 0.112], [9.351, 4.35, 6.488], [3.572, 8.555, 7.836], [1.22, 4.64, 0.848], [9.18, 3.534, 9.961], [6.476, 6.665, 6.298], [0.987, 3.841, 4.388], [6.394, 3.747, 4.781], [0.748, 8.958, 5.894], [3.399, 5.707, 5.84], [10.315, 9.778, 3.24], [6.105, 4.242, 10.634], [0.683, 2.239, 8.611], [9.606, 8.827, 8.226], [3.304, 5.915, 9.838], [4.105, 8.67, 4.354], [8.161, 1.144, 2.033], [5.622, 0.464, 5.724], [3.082, 10.847, 10.991], [5.626, 8.085, 0.012], [4.484, 6.055, 2.396], [0.599, 6.095, 8.134]], "O": [[4.807, 2.866, 0.681], [7.824, 5.687, 7.647], [2.737, 8.566, 5.9], [10.158, 4.829, 0.336], [1.215, 6.037, 10.103], [9.723, 1.812, 8.899], [0.252, 10.123, 7.931], [8.978, 8.054, 4.169], [2.132, 1.714, 4.256], [6.057, 1.363, 2.528], [7.875, 5.284, 10.225], [0.883, 0.042, 2.694], [8.725, 10.108, 9.746], [2.288, 4.01, 5.988], [10.82, 7.533, 6.955], [10.764, 10.621, 5.245], [5.348, 4.069, 2.996], [8.86, 5.967, 2.587], [5.966, 8.151, 2.177], [8.757, 8.147, 0.684], [7.392, 10.47, 0.965], [4.746, 6.643, 4.505], [4.296, 7.646, 9.601], [6.236, 10.95, 8.908], [5.368, 8.233, 6.854], [0.071, 8.766, 10.137], [7.727, 3.107, 6.294], [1.45, 2.924, 10.521], [1.024, 0.273, 10.299], [8.318, 2.755, 3.599], [9.563, 6.89, 9.189], [5.888, 6.053, 0.788], [7.219, 3.352, 1.284], [2.667, 6.436, 7.702], [1.911, 5.821, 4.018], [9.543, 2.178, 0.82], [2.479, 9.551, 9.323], [10.125, 5.474, 4.878], [5.095, 1.967, 7.504], [0.691, 6.622, 1.793], [3.047, 7.72, 2.665], [4.284, 10.638, 7.284], [7.623, 0.217, 6.328], [3.552, 10.576, 3.4], [9.931, 10.447, 1.21], [10.581, 2.661, 5.583], [4.93, 2.193, 4.939], [8.587, 10.935, 3.7], [7.223, 2.845, 9.326], [4.67, 9.854, 0.583], [7.022, 7.691, 9.387], [0.386, 3.449, 2.439], [3.871, 1.11, 9.616], [5.37, 4.809, 6.417], [0.714, 8.301, 3.81], [7.572, 5.797, 4.799], [1.948, 1.535, 7.217], [4.449, 4.257, 9.329], [3.2, 5.236, 0.887], [5.917, 9.821, 4.443], [10.621, 4.262, 8.164], [8.035, 8.563, 6.888], [2.653, 1.225, 1.525]], "Si": [[8.001, 6.422, 9.101], [1.567, 7.12, 3.065], [8.736, 9.762, 0.32], [5.768, 2.865, 1.951], [4.845, 0.658, 8.417], [0.906, 9.915, 9.408], [8.966, 6.418, 4.171], [2.382, 0.625, 3.06]], "Zn": [[6.614, 9.241, 8.034], [0.874, 1.065, 5.717], [7.479, 7.012, 1.769], [7.964, 0.91, 8.946], [6.212, 3.537, 7.754], [7.871, 9.509, 5.15], [3.425, 2.884, 10.371], [3.419, 2.441, 6.179]]}}, "structure_relaxed_by_dft": {"cubic_cell_side_angstrom": 10.996, "positions_angstrom": {"In": [[5.629, 10.277, 2.352], [8.89, 1.399, 5.226], [0.434, 1.397, 1.025], [9.262, 3.936, 2.092], [10.464, 6.984, 0.125], [9.327, 4.308, 6.478], [3.533, 8.547, 7.817], [1.229, 4.641, 0.838], [9.149, 3.491, 9.914], [6.486, 6.655, 6.267], [0.971, 3.852, 4.388], [6.377, 3.736, 4.766], [0.717, 8.934, 5.878], [3.403, 5.696, 5.839], [10.276, 9.745, 3.217], [6.096, 4.241, 10.607], [0.682, 2.191, 8.592], [9.538, 8.781, 8.171], [3.314, 5.936, 9.822], [4.114, 8.646, 4.38], [8.15, 1.116, 2.006], [5.632, 0.485, 5.737], [3.052, 10.806, 10.974], [5.65, 8.104, 0.011], [4.473, 6.058, 2.39], [0.608, 6.057, 8.107]], "O": [[4.803, 2.851, 0.668], [7.816, 5.646, 7.622], [2.702, 8.556, 5.881], [10.14, 4.806, 0.32], [1.227, 6.048, 10.078], [9.678, 1.784, 8.806], [0.227, 10.07, 7.911], [8.984, 8.014, 4.146], [2.132, 1.728, 4.254], [6.05, 1.36, 2.532], [7.867, 5.265, 10.211], [0.875, 0.055, 2.689], [8.686, 10.066, 9.675], [2.258, 4.019, 6.009], [10.766, 7.485, 6.919], [10.698, 10.612, 5.227], [5.326, 4.066, 2.989], [8.854, 5.94, 2.56], [5.955, 8.141, 2.216], [8.711, 8.125, 0.678], [7.336, 10.432, 0.923], [4.751, 6.615, 4.488], [4.303, 7.666, 9.575], [6.177, 10.886, 8.906], [5.308, 8.187, 6.797], [0.049, 8.766, 10.18], [7.705, 3.07, 6.258], [1.445, 2.93, 10.487], [0.982, 0.309, 10.259], [8.359, 2.695, 3.57], [9.551, 6.867, 9.159], [5.872, 6.064, 0.776], [7.206, 3.357, 1.295], [2.667, 6.438, 7.691], [1.941, 5.798, 3.996], [9.514, 2.17, 0.775], [2.441, 9.525, 9.316], [10.137, 5.42, 4.843], [5.077, 1.957, 7.496], [0.691, 6.599, 1.798], [3.049, 7.72, 2.662], [4.246, 10.599, 7.258], [7.626, 0.249, 6.439], [3.548, 10.542, 3.41], [9.859, 10.447, 1.214], [10.565, 2.643, 5.583], [4.915, 2.188, 4.922], [8.516, 10.859, 3.706], [7.191, 2.835, 9.285], [4.635, 9.818, 0.612], [7.01, 7.662, 9.332], [0.407, 3.421, 2.423], [3.824, 1.108, 9.601], [5.364, 4.806, 6.394], [0.711, 8.28, 3.804], [7.588, 5.756, 4.782], [1.97, 1.493, 7.217], [4.448, 4.272, 9.287], [3.208, 5.228, 0.886], [5.912, 9.819, 4.459], [10.592, 4.232, 8.154], [7.968, 8.496, 6.819], [2.658, 1.234, 1.529]], "Si": [[7.992, 6.386, 9.074], [1.577, 7.107, 3.06], [8.696, 9.737, 0.286], [5.753, 2.858, 1.948], [4.798, 0.647, 8.406], [0.866, 9.894, 9.403], [8.981, 6.378, 4.145], [2.384, 0.631, 3.062]], "Zn": [[6.547, 9.201, 7.989], [0.892, 1.055, 5.708], [7.453, 6.994, 1.788], [7.911, 0.898, 8.724], [6.17, 3.553, 7.743], [7.835, 9.457, 5.103], [3.416, 2.895, 10.331], [3.401, 2.442, 6.168]]}}, "run_times": ["melt and quench on the learned potential PET-MAD-S 1.6 (with VASP's single points, to correct its pressure), 6 runs (105 atoms): 2,773 to 6,361 s each on 16 vCPUs (AMD EPYC, Intel Xeon).", "r²SCAN+rVV10 relaxation in VASP, 6 runs (105 atoms): 791 to 6,114 s each on 16 vCPUs (AMD EPYC, Intel Xeon).", "r²SCAN response to a field in VASP, 4 runs (105 atoms): 1,436 to 3,995 s each on 16 vCPUs (AMD EPYC, Intel Xeon).", "r²SCAN+rVV10 force constants in VASP, 4 runs (105 atoms): 1,558 to 2,364 s each on 16 vCPUs (AMD EPYC).", "r²SCAN+rVV10 elastic constants in VASP, 6 runs (105 atoms): 2,346 to 4,166 s each on 16 vCPUs (AMD EPYC, Intel Xeon).", "HSE06 levels in VASP, 4 runs (105 atoms): 263 to 484 s each on 16 vCPUs (AMD EPYC, Intel Xeon).", "r²SCAN optical spectrum in VASP, 4 runs (105 atoms): 1,950 to 2,929 s each on 16 vCPUs (AMD EPYC)."]}